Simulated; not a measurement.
{"formula": "SrZr4(PO4)6", "space_group": "R-3", "property": "core-level binding energy in X-ray photoemission", "of": {"line": "P 2p3/2"}, "method": {"name": "HSE06 without the valence electrons' spin–orbit coupling, with a core electron taken out of one atom in a supercell of 35 atoms, and the valence electrons relaxed (ΔSCF)", "program": "dft", "known_error": "In our tests without moments, this calculation in HSE06 missed 25 measured lines of B to Ti by 0.45 eV on average, mostly on the low side."}, "notes": ["The hole leaves the supercell charged. The DFT code adds 0.90 eV for its periodic images, with the electrons' permittivity of 2.9 that it gives in r²SCAN.", "Counted from the valence band's top, an energy tells as much of that top as of the atom's charge, and a spectrum that is counted from the Fermi level would lie higher.", "The energies are the calculation's own, with no measured line to set their scale. In the supercell, the DFT code's search for a lower state of the electrons was off. Satellites, vibrations and surfaces are left out.", "The remaining notes are on the crystal's structure and ground state.", "The gap in r²SCAN is typically 20 to 30% too narrow, by our tests."], "structure": {"cell": {"a": 8.738, "c": 23.458}, "sites": [["Sr", "3a", 0, 0, 0], ["Zr", "6c", 0, 0, 0.1496], ["Zr", "6c", 0, 0, 0.3559], ["P", "18f", 0.0083, 0.2907, 0.7476], ["O", "18f", 0.0025, 0.1822, 0.0881], ["O", "18f", 0.0035, 0.8086, 0.1972], ["O", "18f", 0.0568, 0.2201, 0.4029], ["O", "18f", 0.0652, 0.2187, 0.6975]], "relaxed_in": "r²SCAN", "starting_structure": "a calculated one from the Materials Project"}, "values": {"binding_energy_from_the_valence_band_top_eV": 129.9, "counted_from": "the valence band's top"}, "ground_state": {"method": "r²SCAN", "program": "dft", "energy_above_hull_meV_per_atom": 0, "magnetic_order": "none"}, "notes_on_the_results": {"notes": ["The same calculation in plain r²SCAN gives 132.58 eV. Part of that difference is the core's own, and alike in all of the element's crystals."]}, "run_times": {"this_property": ["HSE06 single point (35 atoms, 2×2×2 k-mesh): 14 s on 16 vCPUs (AMD EPYC).", "r²SCAN DFPT permittivity and Born charges with their ground state (35 atoms, 25 k-points, further k-points of its own for the field's response): 26 s on 16 vCPUs (AMD EPYC).", "pydefect, image-charge correction: 3 s on 4 vCPUs (AMD EPYC).", "HSE06 ΔSCF core-level binding energy from a ground state and a spin-polarised core-hole run (35 atoms, 2×2×2 k-mesh): 7.8 min on 16 vCPUs (AMD EPYC).", "r²SCAN single point (35 atoms, 2×2×2 k-mesh): 10 s on 4 vCPUs (AMD EPYC).", "r²SCAN ΔSCF core-level binding energy from a ground state and a spin-polarised core-hole run (35 atoms, 2×2×2 k-mesh): 26 s on 16 vCPUs (AMD EPYC).", "Together these used 2.4 vCPU-hours."]}}